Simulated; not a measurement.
{"material": "amorphous Ti₇₆La₂₄ oxide", "nominal_atomic_percent": {"La": 8.33, "O": 65.28, "Ti": 26.39}, "how_its_cells_were_made": "The learned potential PET-MAD-S 1.6 cooled 6 melts of about 98 atoms (starting temperature 3200 to 3800 K) at 71 to 83 K/ps, with its pressure corrected to DFT's, to 45% of their starting temperature, and then to 300 K in a few ps. VASP, in r²SCAN+rVV10 without spin, then relaxed each glass's atoms and volume at 0 K. Springs kept the hot anions from pairing. So fast a quench leaves more disorder than a real glass has, and the composition may really crystallise or unmix.", "cell": "Number 2 of 6. One cell's values scatter about the glass's.", "atoms_in_the_cell": {"La": 8, "O": 64, "Ti": 26}, "structure": {"method": "A learned potential's quench, last relaxed in r²SCAN+rVV10 by our DFT code.", "cubic_cell_side_angstrom": 10.677, "positions_angstrom": {"La": [[0.98, 1.64, 5.79], [9.35, 3.58, 2.64], [4.95, 0.4, 6.82], [9.41, 5.77, 8.23], [5.98, 7.05, 7.89], [3.34, 4.28, 6.95], [7.08, 7.17, 1.56], [3.56, 1.87, 10.15]], "O": [[5.88, 8.81, 6.04], [1.93, 9.2, 9.85], [9.62, 10.38, 2.49], [1.37, 8.09, 1.54], [3.93, 8.11, 8.5], [3.05, 6.53, 2.75], [6.06, 2.31, 2.15], [10.34, 9.65, 0.05], [6.61, 3.64, 6.61], [8.67, 7.69, 10.58], [3.04, 7.87, 5.22], [4.03, 8.34, 0.62], [0.25, 5.21, 1.61], [1.98, 3.52, 9.69], [2.58, 4.7, 1.29], [0.31, 6.74, 9.97], [7.37, 5.03, 8.97], [8.35, 1.98, 1.23], [7.25, 2.07, 9.29], [10.21, 7.02, 6.23], [3.25, 9.6, 2.96], [3.93, 10.65, 8.88], [5.06, 4.35, 3.42], [4.86, 5.07, 8.49], [5.1, 5.87, 5.71], [0.15, 5.79, 4.11], [9.33, 10.18, 8.3], [7.92, 10.59, 0.01], [9.49, 7.56, 2.36], [7.19, 9.99, 3.7], [2.1, 0.45, 0.91], [1.19, 3.3, 3.45], [8.95, 1.64, 4.4], [5.6, 3.21, 10.6], [10.13, 1.32, 9.73], [6.34, 8.08, 10.13], [5.32, 0.27, 0.35], [1.9, 6.45, 7.29], [10.14, 10.47, 5.82], [2.5, 5.4, 4.83], [1.23, 0.46, 3.73], [3.45, 2.58, 5.19], [7.92, 3.91, 4.48], [5.92, 1.66, 4.75], [8.42, 8.02, 7.97], [7.74, 6.64, 4.04], [1.42, 1.08, 8.3], [4.62, 2.49, 8.06], [8.71, 8.68, 5.1], [2.73, 10.54, 5.8], [7.5, 4.82, 1.71], [9.54, 2.54, 7.5], [7.49, 0.97, 6.76], [7.71, 6.03, 6.53], [10.33, 4.19, 9.76], [1.1, 3.56, 7.19], [2.64, 6.24, 10.01], [0.7, 8.33, 4.51], [6.37, 9.83, 8.57], [5.46, 7.62, 3.49], [3.44, 2.18, 2.35], [5.19, 5.77, 0.93], [0.73, 8.86, 7.77], [0.13, 2.0, 1.51]], "Ti": [[0.48, 2.8, 8.77], [1.35, 6.79, 5.53], [6.11, 3.77, 8.69], [9.57, 7.17, 4.14], [1.66, 5.0, 2.97], [0.59, 10.28, 9.09], [1.14, 5.03, 10.63], [8.97, 10.49, 4.14], [9.6, 0.65, 0.86], [2.59, 9.36, 1.26], [4.98, 9.52, 9.81], [4.09, 6.68, 4.33], [6.79, 8.47, 4.6], [3.56, 6.46, 0.96], [6.86, 5.13, 5.35], [6.72, 1.53, 0.45], [7.92, 9.08, 9.5], [7.43, 2.3, 5.47], [2.2, 9.53, 4.43], [8.56, 1.28, 8.29], [1.68, 1.59, 2.41], [4.56, 2.58, 3.76], [9.76, 8.91, 6.8], [10.39, 7.87, 0.69], [5.88, 4.09, 1.66], [2.23, 7.67, 8.76]]}}, "density": {"method": "The volume that VASP's r²SCAN+rVV10 gave after the learned potential's quench.", "known_error": "It was 4% from the measured density (root mean square) in 45 oxide glasses and dense films.", "g_per_cm3": 4.61}, "thermal_conductivity": {"method": "Calculated by the harmonic theory of Allen and Feldman, in r²SCAN+rVV10 without spin, by our plane-wave PAW DFT code. That relaxed the cell's atoms again at its volume, to 0.003 eV/Å, and found its force constants by perturbation theory, at 500 eV and Γ. They were interpolated to 4×4×4 wavevectors, with the long-ranged forces of the Born charges. A mode's diffusivity sums its couplings to the others by the heat flux, and we gave that sum's delta function a Gaussian's standard deviation of 1.2 meV, which is four spacings of the lower half of the modes. The modes have Bose–Einstein statistics, and the structure is frozen at every temperature. Anharmonicity, the long free paths of sound waves, any electrons' heat and a film's interfaces are left out.", "known_error": "It usually reads low, and it failed its check on films. For about 55 bulk oxide glasses at room temperature, it gave a median 0.8 of the measured value, and 0.65 to 1.1 for eight in ten. About a quarter of those were measured as diffusivities, which we multiplied by our own heat capacities. For 19 oxide and nitride films the median was 0.8 too, but that range was 0.5 to 1.6, and it predicted the changes between one laboratory's films no better than assuming none. In–Zn and In–Ga–Zn oxides read 0.45 to 0.75, and no oxide of Hf or Zr could be checked. Other temperatures are nearly unchecked, and the cold values can be much lower still, as Si₃N₄'s was at 100 K.", "at_300_k_w_per_m_k": 0.929, "along_x_y_and_z_at_300_k_w_per_m_k": [0.949, 0.943, 0.896], "by_temperature_w_per_m_k": {"100 K": 0.422, "150 K": 0.611, "200 K": 0.753, "250 K": 0.856, "300 K": 0.929, "400 K": 1.02, "500 K": 1.07, "600 K": 1.11}}, "dielectric_response": {"method": "Perturbation theory in r²SCAN+rVV10 by our DFT code, on a shifted 2×2×2 mesh, with the ions' part from the harmonic modes at Γ. One soft mode can dominate that part in a cell.", "known_error": "These weren't themselves checked against measurements. In 356 oxide cells both constants were a median 2% above those of a method in VASP, whose static constant erred by about 25% against measured oxides. That one was 1.6 to 1.8 times too high for five of nine films with much La or Zr, and only 0.4 to 0.6 of the four highest measured constants, those of Nb₂O₅, SrTa₂O₆, LaLuO₃ and a bismuth borate.", "electronic_dielectric_constant": 5.01, "static_dielectric_constant": 24.6, "mean_born_charges_e": {"La": 4.5, "O": -2.54, "Ti": 4.88}}, "run_times": ["r²SCAN+rVV10 relaxation, perturbation theory with a field and Allen–Feldman sums in our DFT code (98 atoms): 616 s on 16 vCPUs (AMD EPYC)."]}